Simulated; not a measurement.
{"formula": "MgPtAl3", "space_group": "Pnma", "property": "electric field gradients and quadrupole couplings", "method": {"name": "r²SCAN", "program": "dft", "known_error": "These runs use's own PAW data, which differ from the ground state's."}, "notes": ["The gradients are for atoms at rest. Vzz is the tensor's principal value of largest size. A coupling is the size of eQVzz/h, for the isotope's tabulated quadrupole moment Q (Stone, IAEA, INDC(NDS)-0833, 2021). A site's number counts its element's sites in the structure's order.", "Spin–orbit coupling is left out, which can move the gradients at and beside Pt. In our tests it moved some heavy elements' by next to nothing, and Bi's in Bi₂Se₃ by over half.", "We haven't compared a gradient at Pt with measurement, so the known error doesn't cover it."], "caution": "Some of these results are doubtful; see the notes after them.", "values": {"sites": {"Mg": {"Vzz_1e21_V_per_m2": 1.39, "asymmetry": 0.02, "isotope": "25Mg", "quadrupole_coupling_size_MHz": 6.68, "highest_NQR_line_MHz": 2.0}, "Pt": {"Vzz_1e21_V_per_m2": -11.6, "asymmetry": 0.9, "Vzz_axis": "towards a neighbouring Al"}, "Al1": {"Vzz_1e21_V_per_m2": -0.86, "asymmetry": 0.19, "isotope": "27Al", "quadrupole_coupling_size_MHz": 3.04, "highest_NQR_line_MHz": 0.906}, "Al2": {"Vzz_1e21_V_per_m2": 1.21, "asymmetry": 0.39, "isotope": "27Al", "quadrupole_coupling_size_MHz": 4.27, "highest_NQR_line_MHz": 1.25}, "Al3": {"Vzz_1e21_V_per_m2": -4.72, "asymmetry": 0.14, "isotope": "27Al", "quadrupole_coupling_size_MHz": 16.7, "highest_NQR_line_MHz": 5.0}}}, "structure": {"cell": {"a": 8.243, "b": 3.948, "c": 10.895}, "sites": [["Mg", "4c", 0.1606, 0.25, 0.0181], ["Pt", "4c", 0.15, 0.25, 0.6311], ["Al", "4c", 0.0446, 0.25, 0.4137], ["Al", "4c", 0.3229, 0.25, 0.2844], ["Al", "4c", 0.4303, 0.25, 0.7132]], "relaxed_in": "r²SCAN", "starting_structure": "a calculated one from the Alexandria database"}, "ground_state": {"method": "r²SCAN", "program": "dft", "energy_above_hull_meV_per_atom": 73, "magnetic_order": "none"}, "notes_on_the_results": {"notes": ["By Löwdin's projections in the DFT code, Pt's d orbitals hold 9.10 electrons, and dxy + dx²−y² − (dxz + dyz)/2 − dz² is +0.04, with z along the axis of Vzz. These counts move charge from anions to cations, so they compare only between sites with like neighbours, and to about 0.03 electron. A positive imbalance makes Vzz more positive, but uneven p orbitals, which aren't counted, often outweigh it.", "The gradient at Pt is what is left of large parts that cancel.", "At Mg, Al1, Al2 and Al3, a coarser mesh of k-points may change the gradient by up to a quarter, or by 0.04 × 10²¹ V/m² where it is small.", "Where the asymmetry is near 1, Vzz's sign and axis say little."]}, "run_times": {"this_property": ["r²SCAN single point with electric field gradients (20 atoms, 560 k-points): 3.2 min on 4 vCPUs (Intel Xeon).", "r²SCAN single point with electric field gradients on a coarser k-mesh as a check (20 atoms, 264 k-points): 30 s on 4 vCPUs (Intel Xeon).", "r²SCAN single point (20 atoms, 264 k-points): 9 s on 16 vCPUs (AMD EPYC).", "Together these used 17 vCPU-minutes."]}}